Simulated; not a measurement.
{"fragment": "Ni(CH3CH(CH2)CH3)(tmeda)Cl", "formula": "NiC10H25N2Cl", "abbreviations": {"CH3CH(CH2)CH3": "isobutyl, C4H9", "tmeda": "tetramethylethylenediamine, C6H16N2"}, "face": "NiAl(100)", "about": "Part of a network of reactions for the thermal atomic layer deposition of NiAl on itself. The slab was cut from the crystal at rev-vdW-DF2's lattice (a = 2.881 Å), and is 8.6 Å thick, with its lowest 57% of atoms held and Al outermost. In rev-vdW-DF2 its surface energy is 26% above that of the lowest face that was tried, (110), at chemical potentials midway between those of the film's equilibria with its two neighbouring solids. In rev-vdW-DF2's tests of this slab with Cl, CO and an adatom, a finer k-mesh than the energies' moved an energy of adsorption by up to 0.02 eV (1.4%), a wider cell (where the site was the same) by 0.007 eV (0.4%), and more held layers by 0.03 eV (1.9%), where the percentages are of those energies' mean size.", "method": "Plane-wave PAW DFT. rev-vdW-DF2 made the structures and vibrations, from starts that learned potentials proposed, and r²SCAN+rVV10, optB88-vdW and RPBE are single points on those structures. optB88-vdW is close kin to rev-vdW-DF2, so their agreement shows little, and RPBE has no dispersion, so it binds large fragments too weakly. A star marks what is adsorbed. Each fragment is alone in its cell on a clean face, where a film that grows is crowded and rough. Energies are electronic, with no zero-point energy unless they say so. The slab is Al72Ni54, with its lowest 72 atoms held, in a cell of 1.49 nm² by 27.5 Å, with a dipole correction. Its k-mesh is 2×2 shifted for structures and 3×3 shifted for energies, which are extrapolated from a Gaussian smearing of 0.2 eV. Each energy had a search for lower electronic states. rev-vdW-DF2's also tested for a magnet, and the other methods have spin only where it found one. Free molecules and solids were relaxed in rev-vdW-DF2 too, in cells and meshes of their own, and each method has one cutoff for them and the slab. Atoms count as bonded within 1.22 times the sum of their covalent radii plus 0.1 Å, and hollows of different stacking aren't told apart. Wavenumbers are with the slab held still, so by the reduced mass the stretch of a bond to one of its atoms is too low, by up to about half where that atom is much the lighter.", "search": "The learned potential PET-MAD relaxed 112 starts, which were made by docking it at random sites. It then tried 96 changes to the lowest. Another learned potential relaxed 144 more starts. DFT relaxed 5 of the proposed structures.", "known_errors": ["Against 9 binding energies of H, O and small molecules on Ru, Rh and Ir, derived from measurements, the mean absolute error was 0.33 eV (29% of the mean size) in rev-vdW-DF2, 0.49 (43%) in r²SCAN+rVV10, 0.33 (29%) in optB88-vdW and 0.29 (25%) in RPBE. In rev-vdW-DF2, all of them were too strong. RPBE's error is mostly that of NH₃ and two alkanes, which it binds too weakly or not at all. In rev-vdW-DF2, 7 differences between them of over 0.2 eV (0.61 on average) were 25% off, and 100% had the right sign. So rev-vdW-DF2 missed our pass mark (0.2 eV and 25%, with differences under 50% off and 85% right in sign). Trends between faces are barely tested. No measured case had a halogen, a precursor or a large ligand, or was on Mo or a compound.", "In all 26 whole reactions that were checked against tabulated enthalpies (of metal halides, carbonyls and RuO₄), all four methods put the way from the gaseous precursor to the film too far uphill, by a mean 1.6 to 1.9 eV a molecule (47% to 57% of the mean size). Their spread doesn't show this error, and how it's shared among the steps is unknown.", "A random 75 early fragments were searched again, about three times as hard and from another seed. In rev-vdW-DF2 that found a state over 0.1 eV lower (3% of a mean formation energy) in 6 of them, by at most 0.8 eV. The larger ones among them had had about 50 to 65 starts on PET-MAD, where later ones have 112."], "first_starts_that_became_something_else_on_PET-MAD": {"Ni(tmeda)* + CH3CH(CH2)CH3* + Cl*": 24, "Ni(tmeda)Cl* + CH3CH(CH2)CH3*": 20, "Ni(CH3CH(CH2)CH3)Cl* + tmeda*": 12, "Ni(CH3CH(CH2)CH3)(tmeda)* + Cl*": 12, "others": 2}, "formation_energy_eV": {"reaction": "Ni(solid) + 10 CH4(g) + 2 NH3(g) + HCl(g) → Ni(CH3CH(CH2)CH3)(tmeda)Cl* + 11 H2(g)", "rev-vdW-DF2": 6.33, "r²SCAN+rVV10": 7.19, "optB88-vdW": 5.96, "RPBE": 10.67, "range": "4.71 eV, 62% of their mean size (1.23 eV without RPBE)", "signs": "agree"}, "in_rev-vdW-DF2": {"bonded": "Ni to 2 Al; Cl to 2 Al", "bonds_to_the_slab_Å": {"Ni1–Al(s)": [2.54, 2.56], "Cl39–Al(s)": [2.44, 2.46]}, "own_bonds_Å": {"Ni1–C2": 2.08, "C2–C5": 1.57, "C5–C7": 1.53, "C5–C11": 1.53, "C15–N19": 1.47, "N19–C20": 1.47, "N19–C24": 1.49, "C24–C27": 1.52, "Ni1–N30": 2.27, "C27–N30": 1.48, "N30–C31": 1.47, "N30–C35": 1.47, "Ni1–Cl39": 2.42}, "bader_charge_e": -1.34, "bader_charges_e": {"Ni1": -0.09, "C2": -0.21, "C5": 0.05, "C7": 0.02, "C11": 0.01, "C15": 0.31, "N19": -0.93, "C20": 0.3, "C24": 0.31, "C27": 0.31, "N30": -0.94, "C31": 0.31, "C35": 0.3, "Cl39": -0.83}, "work_function_eV": {"clean": 4.24, "with_it": 3.08}, "largest_move_of_a_slab_atom_Å": 0.16, "wavenumbers_cm-1": "37 43 47 61 69 80 87 101 112 123 132 141 160 165 182 189 200 202 211 231 250 254 267 304 318 320 330 350 355 367 393 402 427 436 447 477 535 566 671 736 756 776 870 898 914 935 947 959 988 992 999 1008 1024 1050 1078 1079 1080 1107 1140 1158 1163 1171 1198 1225 1228 1245 1261 1279 1302 1311 1336 1349 1364 1370 1386 1387 1410 1416 1423 1424 1428 1430 1434 1437 1442 1444 1448 1450 1456 1459 1461 1467 2633 2691 2795 2838 2859 2861 2870 2876 2895 2921 2927 2965 2969 2979 2983 2983 2987 2995 2996 3000 3035 3051 3056 3111 3142", "poses_and_their_eV_above_it_on_the_structures_mesh": [["Ni to 2 Al; Cl to 2 Al", 0.0], ["Cl to 1 Al", 0.26]], "structure_Å": "Ni1 0.00 0.00 2.26; C2 1.41 1.53 2.38; H3 2.23 1.00 1.84; H4 0.91 2.21 1.64; C5 2.13 2.54 3.34; H6 2.79 3.07 2.62; C7 3.10 1.98 4.39; H8 2.59 1.46 5.22; H9 3.83 1.30 3.94; H10 3.66 2.82 4.83; C11 1.27 3.65 3.95; H12 0.66 3.31 4.80; H13 0.60 4.10 3.20; H14 1.93 4.45 4.31; C15 2.28 -1.30 3.90; H16 2.75 -1.88 4.72; H17 2.54 -0.25 4.01; H18 2.67 -1.66 2.94; N19 0.82 -1.47 3.92; C20 0.55 -2.91 3.78; H21 -0.53 -3.11 3.81; H22 1.04 -3.48 4.59; H23 0.94 -3.27 2.82; C24 0.22 -0.96 5.18; H25 -0.59 -1.63 5.47; H26 0.97 -1.00 6.00; C27 -0.31 0.47 5.07; H28 -0.74 0.76 6.05; H29 0.51 1.16 4.84; N30 -1.32 0.61 4.00; C31 -2.55 -0.14 4.35; H32 -2.98 0.26 5.29; H33 -2.35 -1.21 4.48; H34 -3.29 -0.02 3.55; C35 -1.72 2.01 3.82; H36 -2.52 2.07 3.07; H37 -2.10 2.45 4.77; H38 -0.87 2.60 3.46; Cl39 -1.66 -1.72 1.89; Al(s) -0.80 1.06 0.10; Al(s) 1.11 -0.82 0.11; Al(s) -2.89 -0.94 -0.09; Al(s) -0.90 -2.94 -0.09"}, "doubts": ["Some of these results are doubtful; see the notes after them."], "notes_on_the_results": {"doubts": ["In DFT 3 of its 5 starts didn't stay whole, and the lowest of those became Ni(tmeda)* + CH3CH(CH2)CH3* + Cl*, so this minimum may be a high and short-lived one, whose energy is no guide to how strongly the face binds it."]}, "run_times": ["a search for a fragment's poses with the learned potential PET-MAD (165 atoms): 1,853 s on 16 vCPUs (Intel Xeon).", "relaxations with a learned potential, and not DFT (165 atoms): 43 s on one shared H100.", "rev-vdW-DF2 relaxation of a slab, 6 runs (126 to 165 atoms): 69 to 1,822 s each on 16 vCPUs (AMD EPYC, Intel Xeon).", "rev-vdW-DF2 single point on a slab, with a search for lower electronic states, 3 runs (126 to 165 atoms): 41 to 727 s each on 16 vCPUs (AMD EPYC).", "r²SCAN+rVV10 single point on a slab, with a search for lower electronic states, 2 runs (126 to 165 atoms): 287 to 311 s each on 16 vCPUs (AMD EPYC, Intel Xeon).", "optB88-vdW single point on a slab, with a search for lower electronic states, 2 runs (126 to 165 atoms): 259 to 307 s each on 16 vCPUs (Intel Xeon).", "RPBE single point on a slab, with a search for lower electronic states, 2 runs (126 to 165 atoms): 76 to 196 s each on 16 vCPUs (AMD EPYC, Intel Xeon).", "rev-vdW-DF2 force constants of an adsorbate by finite differences in the DFT code, 7 runs (165 atoms): 807 to 2,464 s each on 16 vCPUs (AMD EPYC, Intel Xeon)."]}